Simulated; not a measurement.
{"formula": "AgAu6Ga2", "space_group": "Amm2", "property": "Bader charges", "method": {"name": "r²SCAN, with Bader's analysis of the density", "program": "our DFT code", "known_error": "In our tests on over 100 crystals, our DFT code's and VASP's mean charges of an element differed by 0.01 e in the median, and by about 0.3 e at most, in perchlorates, where our DFT code's match a calculation with all the electrons."}, "notes": ["Sites are numbered by element in the order of the structure's list, and are given only where an element's atoms differ by 0.05 e or more.", "A Bader charge is not an oxidation state: in a salt it's usually smaller, and in an alloy it also counts how the atoms share the space.", "Our own script averages the atoms' charges, and gives any maximum of the density on a bond between two like atoms of a non-metal or metalloid to those atoms.", "Electrons between the atoms, as in an electride, count as an atom's unless the density has a maximum there.", "The values leave out spin–orbit coupling."], "structure": {"cell": {"a": 2.978, "b": 11.921, "c": 8.859}, "sites": [["Ag", "2a", 0, 0, 0], ["Au", "2a", 0, 0, 0.4469], ["Au", "2b", 0.5, 0, 0.7217], ["Au", "4d", 0, 0.1956, 0.8339], ["Au", "4e", 0.5, 0.1219, 0.2135], ["Ga", "4e", 0.5, 0.1928, 0.5435]], "relaxed_in": "r²SCAN", "starting_structure": "a calculated one from the Alexandria database"}, "values": {"mean_charges_e": {"Ag": 0.23, "Au": -0.24, "Ga": 0.61}, "charges_of_unlike_sites_e": {"Au1": -0.25, "Au2": -0.22, "Au3": -0.29, "Au4": -0.2}, "mean_basin_volumes_Å3": {"Ag": 15.8, "Au": 19.0, "Ga": 13.7}}, "ground_state": {"method": "r²SCAN", "program": "our DFT code", "energy_above_hull_meV_per_atom": 85, "magnetic_order": "none"}, "run_times": {"this_property": ["Our DFT code, r²SCAN single point with Bader charges (9 atoms, 528 k-points): 1.8 min on 4 vCPUs (Intel Xeon)."]}}